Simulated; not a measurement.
{"material": "amorphous AlNdO₃ on GaN", "family": "amorphous insulators on GaN and silicon carbide", "design": {"channel": "GaN", "host": "Al", "guest": "Nd", "share": 0.5, "nitrogen": 0}, "what": "one periodic stack of amorphous AlNdO₃ and GaN(0001), with two interfaces", "formula": "Al22Ga120Nd22H18N120O75", "method": "Quenched from the melt with the learned potential PET-MAD, and partly relaxed in r²SCAN (our DFT code) with the channel's inner planes held. The barriers use this stack's line-up, HSE06 edges for the channel, and dielectric-dependent PBE0 edges for the vibrating glass. The channel is two mirrored halves, whose backs are capped with hydrogen and face each other across a gap.", "check_against_measurements": {"summary": "Barriers for holes were compared with 18 photoemission values from three groups, mostly of simple oxides on GaN. A change of insulator within one group's values was 0.63 eV off, against 1.03 eV for predicting no change, but among the metal oxides alone it was hardly better than predicting no change. Barriers for electrons failed the same check (1.6 eV off, no better than no change), and oxynitrides, the interface's own dipole and the other properties are unchecked.", "properties": {"barrier for holes": {"bar": "missed, with an error in a change of 0.63 eV, where 0.5 was allowed and predicting no change gives 1.03", "least_change_taken_as_resolved": "0.65 eV"}}, "failed": {"barrier for electrons": "an error in a change of 1.63 eV, against a bar of 0.50 and 1.60 for predicting no change"}}, "known_limit": "Against 12 measured cases on GaN and SiC, ten of this method's conduction edges were within about 0.8 eV, as often high as low. MgO's was about 3 eV too low, and that of an oxide of Al and Ti 1.5 eV too high. So a change in the barrier for electrons between insulators was no better than predicting none. Where our DFT code holds a lanthanide's 4f shell in the core, it uses pslibrary's PAW files with an added f projector. That projector was set by agreement with VASP, so a repeat in VASP isn't wholly independent.", "caveats": ["The learned potential treated Nd as La. DFT has Nd with its 4f shell in the core, so the edges leave out any 4f levels.", "By our own rule, a cell is partly crystallised if its cations' strongest Bragg peak is over half a perfect crystal's. Glassy ones have 0.15 to 0.4 of it, and some lie between.", "The hybrid's gaps of these glasses can miss those of real films by about 2 eV either way. Silica's is 9.9 eV against a measured 8.9 (Afanas'ev and Stesmans, 2000), and MgO's barriers on GaN are 2.3 eV for holes and 0.1 for electrons, against a measured 1.2 and 2.8 (Supardan and colleagues, 2019)."], "against_photoemission": "This very pair wasn't compared. In the check's Al₂O₃ on GaN, the insulator's conduction edge over the channel's valence edge is 0.13 eV above the median of 3 series of measurements (whose values span 0.8 eV), and the barrier for holes is within 0.1 eV of the median of 2 series of measurements (whose values span 0.8 eV). In the check's Al₀.₆₄Ti₀.₃₆O₁.₆₈ on GaN, the insulator's conduction edge over the channel's valence edge is 1.55 eV above one group's measured value, and the barrier for holes is 0.66 eV above one group's measured value. This design may miss by another amount.", "quench_ps": 13.8, "partly_crystallised": false, "strongest_bragg_peak_of_the_cations": 0.178, "barriers_ev": {"electrons": 2.141, "holes": 0.792}, "r2scan_gap_at_one_k_point_ev": 2.152, "largest_force_left_ev_angstrom": 0.12, "structure_from_learned_potential": {"lattice_angstrom": [[9.567, 5.524, 0.0], [-9.567, 5.524, 0.0], [0.0, 0.0, 46.963]], "sites_fractional": [["Ga", 0.9959, 0.498, 0.5993], ["Ga", 0.1612, 0.8339, 0.5932], ["Ga", 0.9991, 0.9991, 0.5929], ["Ga", 0.1635, 0.3356, 0.5971], ["Ga", 0.3288, 0.6668, 0.5965], ["Ga", 0.3304, 0.1699, 0.5972], ["Ga", 0.4994, 0.5, 0.5992], ["Ga", 0.665, 0.8372, 0.598], ["Ga", 0.4888, 0.997, 0.5985], ["Ga", 0.662, 0.3257, 0.5999], ["Ga", 0.8255, 0.6603, 0.5945], ["Ga", 0.8347, 0.1688, 0.5943], ["N", 0.161, 0.6645, 0.5833], ["N", 0.3279, 0.0033, 0.5827], ["N", 0.1644, 0.1702, 0.5834], ["N", 0.3336, 0.5018, 0.5844], ["N", 0.4966, 0.8336, 0.5848], ["N", 0.5011, 0.3348, 0.5845], ["N", 0.6603, 0.6679, 0.5843], ["N", 0.8306, 0.9982, 0.5823], ["N", 0.6605, 0.1598, 0.5844], ["N", 0.8284, 0.4926, 0.5846], ["N", 0.9931, 0.8295, 0.5815], ["N", 0.0012, 0.3382, 0.5827], ["Ga", 0.1654, 0.6651, 0.5418], ["Ga", 0.3337, 0.0014, 0.5415], ["Ga", 0.1674, 0.1682, 0.5416], ["Ga", 0.334, 0.5002, 0.5424], ["Ga", 0.4998, 0.8338, 0.5425], ["Ga", 0.5011, 0.3341, 0.5427], ["Ga", 0.6649, 0.6667, 0.5423], ["Ga", 0.8322, 0.9993, 0.5412], ["Ga", 0.6651, 0.1659, 0.5424], ["Ga", 0.8328, 0.4977, 0.5425], ["Ga", 0.999, 0.8325, 0.5405], ["Ga", 0.0011, 0.3348, 0.5416], ["N", 0.0, 0.5, 0.5285], ["N", 0.1667, 0.8333, 0.5285], ["N", 0.0, 0.0, 0.5285], ["N", 0.1667, 0.3333, 0.5285], ["N", 0.3333, 0.6667, 0.5285], ["N", 0.3333, 0.1667, 0.5285], ["N", 0.5, 0.5, 0.5285], ["N", 0.6667, 0.8333, 0.5285], ["N", 0.5, 0.0, 0.5285], ["N", 0.6667, 0.3333, 0.5285], ["N", 0.8333, 0.6667, 0.5285], ["N", 0.8333, 0.1667, 0.5285], ["Ga", 0.0, 0.5, 0.4868], ["Ga", 0.1667, 0.8333, 0.4868], ["Ga", 0.0, 0.0, 0.4868], ["Ga", 0.1667, 0.3333, 0.4868], ["Ga", 0.3333, 0.6667, 0.4868], ["Ga", 0.3333, 0.1667, 0.4868], ["Ga", 0.5, 0.5, 0.4868], ["Ga", 0.6667, 0.8333, 0.4868], ["Ga", 0.5, 0.0, 0.4868], ["Ga", 0.6667, 0.3333, 0.4868], ["Ga", 0.8333, 0.6667, 0.4868], ["Ga", 0.8333, 0.1667, 0.4868], ["N", 0.1667, 0.6667, 0.4732], ["N", 0.3333, 1.0, 0.4732], ["N", 0.1667, 0.1667, 0.4732], ["N", 0.3333, 0.5, 0.4732], ["N", 0.5, 0.8333, 0.4732], ["N", 0.5, 0.3333, 0.4732], ["N", 0.6667, 0.6667, 0.4732], ["N", 0.8333, 1.0, 0.4732], ["N", 0.6667, 0.1667, 0.4732], ["N", 0.8333, 0.5, 0.4732], ["N", 0.0, 0.8333, 0.4732], ["N", 1.0, 0.3333, 0.4732], ["Ga", 0.1667, 0.6667, 0.4315], ["Ga", 0.3333, 1.0, 0.4315], ["Ga", 0.1667, 0.1667, 0.4315], ["Ga", 0.3333, 0.5, 0.4315], ["Ga", 0.5, 0.8333, 0.4315], ["Ga", 0.5, 0.3333, 0.4315], ["Ga", 0.6667, 0.6667, 0.4315], ["Ga", 0.8333, 1.0, 0.4315], ["Ga", 0.6667, 0.1667, 0.4315], ["Ga", 0.8333, 0.5, 0.4315], ["Ga", 0.0, 0.8333, 0.4315], ["Ga", 1.0, 0.3333, 0.4315], ["N", 0.0, 0.5, 0.4179], ["N", 0.1667, 0.8333, 0.4179], ["N", 0.0, 0.0, 0.4179], ["N", 0.1667, 0.3333, 0.4179], ["N", 0.3333, 0.6667, 0.4179], ["N", 0.3333, 0.1667, 0.4179], ["N", 0.5, 0.5, 0.4179], ["N", 0.6667, 0.8333, 0.4179], ["N", 0.5, 0.0, 0.4179], ["N", 0.6667, 0.3333, 0.4179], ["N", 0.8333, 0.6667, 0.4179], ["N", 0.8333, 0.1667, 0.4179], ["Ga", 0.0, 0.5, 0.3762], ["Ga", 0.1667, 0.8333, 0.3762], ["Ga", 0.0, 0.0, 0.3762], ["Ga", 0.1667, 0.3333, 0.3762], ["Ga", 0.3333, 0.6667, 0.3762], ["Ga", 0.3333, 0.1667, 0.3762], ["Ga", 0.5, 0.5, 0.3762], ["Ga", 0.6667, 0.8333, 0.3762], ["Ga", 0.5, 0.0, 0.3762], ["Ga", 0.6667, 0.3333, 0.3762], ["Ga", 0.8333, 0.6667, 0.3762], ["Ga", 0.8333, 0.1667, 0.3762], ["N", 0.1667, 0.6667, 0.3626], ["N", 0.3333, 1.0, 0.3626], ["N", 0.1667, 0.1667, 0.3626], ["N", 0.3333, 0.5, 0.3626], ["N", 0.5, 0.8333, 0.3626], ["N", 0.5, 0.3333, 0.3626], ["N", 0.6667, 0.6667, 0.3626], ["N", 0.8333, 1.0, 0.3626], ["N", 0.6667, 0.1667, 0.3626], ["N", 0.8333, 0.5, 0.3626], ["N", 0.0, 0.8333, 0.3626], ["N", 1.0, 0.3333, 0.3626], ["H", 0.3333, 1.0, 0.3409], ["H", 0.1667, 0.1667, 0.3409], ["H", 0.3333, 0.5, 0.3409], ["H", 0.5, 0.8333, 0.3409], ["H", 0.6667, 0.6667, 0.3409], ["H", 0.6667, 0.1667, 0.3409], ["H", 0.8333, 0.5, 0.3409], ["H", 0.0, 0.8333, 0.3409], ["H", 1.0, 0.3333, 0.3409], ["Ga", 0.9984, 0.4999, 0.0011], ["Ga", 0.1645, 0.8309, 0.9992], ["Ga", 0.9983, 0.9965, 0.0002], ["Ga", 0.1668, 0.3313, 0.0024], ["Ga", 0.3345, 0.6639, 0.0017], ["Ga", 0.3306, 0.1695, 0.0018], ["Ga", 0.4969, 0.4959, 0.9983], ["Ga", 0.6675, 0.8366, 0.0006], ["Ga", 0.5031, 0.9971, 0.0039], ["Ga", 0.6614, 0.3289, 0.9995], ["Ga", 0.8303, 0.6706, 0.9967], ["Ga", 0.8326, 0.1663, 0.0027], ["N", 0.1657, 0.6659, 0.014], ["N", 0.3322, 0.9988, 0.0126], ["N", 0.1624, 0.1638, 0.0151], ["N", 0.3326, 0.4966, 0.0142], ["N", 0.4999, 0.8287, 0.0151], ["N", 0.4985, 0.3329, 0.0144], ["N", 0.6641, 0.6665, 0.0123], ["N", 0.8345, 0.0003, 0.0145], ["N", 0.668, 0.168, 0.0153], ["N", 0.8305, 0.502, 0.0114], ["N", 0.998, 0.8293, 0.013], ["N", 0.9997, 0.3341, 0.0141], ["Ga", 0.1667, 0.6669, 0.0555], ["Ga", 0.3324, 0.9997, 0.0553], ["Ga", 0.1659, 0.1659, 0.0561], ["Ga", 0.3342, 0.4996, 0.0556], ["Ga", 0.5004, 0.8321, 0.0563], ["Ga", 0.5001, 0.3339, 0.0555], ["Ga", 0.6665, 0.6663, 0.0545], ["Ga", 0.8337, 0.9997, 0.0559], ["Ga", 0.6672, 0.168, 0.0563], ["Ga", 0.8325, 0.5008, 0.0544], ["Ga", 0.9993, 0.8322, 0.0549], ["Ga", 0.0003, 0.3338, 0.056], ["N", 0.0, 0.5, 0.0689], ["N", 0.1667, 0.8333, 0.0689], ["N", 0.0, 0.0, 0.0689], ["N", 0.1667, 0.3333, 0.0689], ["N", 0.3333, 0.6667, 0.0689], ["N", 0.3333, 0.1667, 0.0689], ["N", 0.5, 0.5, 0.0689], ["N", 0.6667, 0.8333, 0.0689], ["N", 0.5, 0.0, 0.0689], ["N", 0.6667, 0.3333, 0.0689], ["N", 0.8333, 0.6667, 0.0689], ["N", 0.8333, 0.1667, 0.0689], ["Ga", 0.0, 0.5, 0.1106], ["Ga", 0.1667, 0.8333, 0.1106], ["Ga", 0.0, 0.0, 0.1106], ["Ga", 0.1667, 0.3333, 0.1106], ["Ga", 0.3333, 0.6667, 0.1106], ["Ga", 0.3333, 0.1667, 0.1106], ["Ga", 0.5, 0.5, 0.1106], ["Ga", 0.6667, 0.8333, 0.1106], ["Ga", 0.5, 0.0, 0.1106], ["Ga", 0.6667, 0.3333, 0.1106], ["Ga", 0.8333, 0.6667, 0.1106], ["Ga", 0.8333, 0.1667, 0.1106], ["N", 0.1667, 0.6667, 0.1242], ["N", 0.3333, 1.0, 0.1242], ["N", 0.1667, 0.1667, 0.1242], ["N", 0.3333, 0.5, 0.1242], ["N", 0.5, 0.8333, 0.1242], ["N", 0.5, 0.3333, 0.1242], ["N", 0.6667, 0.6667, 0.1242], ["N", 0.8333, 1.0, 0.1242], ["N", 0.6667, 0.1667, 0.1242], ["N", 0.8333, 0.5, 0.1242], ["N", 0.0, 0.8333, 0.1242], ["N", 1.0, 0.3333, 0.1242], ["Ga", 0.1667, 0.6667, 0.1659], ["Ga", 0.3333, 1.0, 0.1659], ["Ga", 0.1667, 0.1667, 0.1659], ["Ga", 0.3333, 0.5, 0.1659], ["Ga", 0.5, 0.8333, 0.1659], ["Ga", 0.5, 0.3333, 0.1659], ["Ga", 0.6667, 0.6667, 0.1659], ["Ga", 0.8333, 1.0, 0.1659], ["Ga", 0.6667, 0.1667, 0.1659], ["Ga", 0.8333, 0.5, 0.1659], ["Ga", 0.0, 0.8333, 0.1659], ["Ga", 1.0, 0.3333, 0.1659], ["N", 0.0, 0.5, 0.1795], ["N", 0.1667, 0.8333, 0.1795], ["N", 0.0, 0.0, 0.1795], ["N", 0.1667, 0.3333, 0.1795], ["N", 0.3333, 0.6667, 0.1795], ["N", 0.3333, 0.1667, 0.1795], ["N", 0.5, 0.5, 0.1795], ["N", 0.6667, 0.8333, 0.1795], ["N", 0.5, 0.0, 0.1795], ["N", 0.6667, 0.3333, 0.1795], ["N", 0.8333, 0.6667, 0.1795], ["N", 0.8333, 0.1667, 0.1795], ["Ga", 0.0, 0.5, 0.2212], ["Ga", 0.1667, 0.8333, 0.2212], ["Ga", 0.0, 0.0, 0.2212], ["Ga", 0.1667, 0.3333, 0.2212], ["Ga", 0.3333, 0.6667, 0.2212], ["Ga", 0.3333, 0.1667, 0.2212], ["Ga", 0.5, 0.5, 0.2212], ["Ga", 0.6667, 0.8333, 0.2212], ["Ga", 0.5, 0.0, 0.2212], ["Ga", 0.6667, 0.3333, 0.2212], ["Ga", 0.8333, 0.6667, 0.2212], ["Ga", 0.8333, 0.1667, 0.2212], ["N", 0.1667, 0.6667, 0.2348], ["N", 0.3333, 1.0, 0.2348], ["N", 0.1667, 0.1667, 0.2348], ["N", 0.3333, 0.5, 0.2348], ["N", 0.5, 0.8333, 0.2348], ["N", 0.5, 0.3333, 0.2348], ["N", 0.6667, 0.6667, 0.2348], ["N", 0.8333, 1.0, 0.2348], ["N", 0.6667, 0.1667, 0.2348], ["N", 0.8333, 0.5, 0.2348], ["N", 0.0, 0.8333, 0.2348], ["N", 1.0, 0.3333, 0.2348], ["H", 0.3333, 1.0, 0.2566], ["H", 0.1667, 0.1667, 0.2566], ["H", 0.3333, 0.5, 0.2566], ["H", 0.5, 0.8333, 0.2566], ["H", 0.6667, 0.6667, 0.2566], ["H", 0.6667, 0.1667, 0.2566], ["H", 0.8333, 0.5, 0.2566], ["H", 0.0, 0.8333, 0.2566], ["H", 1.0, 0.3333, 0.2566], ["O", 0.3307, 0.3099, 0.6885], ["Al", 0.4925, 0.9615, 0.7162], ["Nd", 0.6348, 0.6774, 0.8699], ["O", 0.1367, 0.8249, 0.633], ["O", 0.1147, 0.0024, 0.7823], ["O", 0.8303, 0.0433, 0.6805], ["O", 0.8218, 0.6018, 0.7224], ["O", 0.8421, 0.8242, 0.7634], ["O", 0.1972, 0.6463, 0.9125], ["O", 0.2243, 0.7857, 0.6843], ["O", 0.6173, 0.7473, 0.6899], ["Nd", 0.425, 0.8671, 0.7809], ["O", 0.2928, 0.9727, 0.9016], ["Nd", 0.0426, 0.8124, 0.7195], ["O", 0.4809, 0.7034, 0.7766], ["O", 0.0232, 0.4909, 0.9605], ["O", 0.4716, 0.435, 0.8968], ["O", 0.6903, 0.363, 0.7575], ["O", 0.9809, 0.4202, 0.7839], ["Nd", 0.4423, 0.097, 0.9395], ["Al", 0.17, 0.5064, 0.6517], ["O", 0.8174, 0.2558, 0.8725], ["O", 0.6591, 0.6428, 0.8198], ["O", 0.8336, 0.6705, 0.6332], ["Al", 0.7556, 0.7963, 0.9383], ["Nd", 0.3448, 0.8259, 0.8739], ["O", 0.8858, 0.1763, 0.6316], ["Nd", 0.3649, 0.5305, 0.9243], ["O", 0.9071, 0.5658, 0.8267], ["Nd", 0.7391, 0.5795, 0.7846], ["O", 0.1607, 0.8021, 0.9595], ["O", 0.535, 0.5169, 0.758], ["O", 0.6959, 0.9001, 0.8609], ["Nd", 0.6261, 0.7686, 0.7388], ["O", 0.9641, 0.0964, 0.8368], ["O", 0.3251, 0.1962, 0.6359], ["Al", 0.9843, 0.8209, 0.6453], ["Nd", 0.9919, 0.4726, 0.8846], ["O", 0.8388, 0.1784, 0.9618], ["O", 0.6965, 0.8857, 0.6371], ["O", 0.1534, 0.6784, 0.7908], ["O", 0.6434, 0.0016, 0.8001], ["O", 0.4885, 0.1333, 0.79], ["O", 0.1201, 0.5017, 0.8419], ["Al", 0.6542, 0.9046, 0.6738], ["O", 0.1405, 0.3039, 0.9618], ["O", 0.8321, 0.5899, 0.8881], ["O", 0.1021, 0.6402, 0.7324], ["O", 0.5226, 0.1018, 0.8578], ["Nd", 0.1562, 0.2202, 0.8095], ["O", 0.8656, 0.8839, 0.9094], ["Al", 0.3341, 0.3464, 0.6521], ["O", 0.0206, 0.3211, 0.9131], ["Nd", 0.9046, 0.0916, 0.8826], ["Nd", 0.3416, 0.2146, 0.8788], ["O", 0.1975, 0.3709, 0.6376], ["O", 0.6023, 0.6859, 0.9196], ["O", 0.4218, 0.9677, 0.6357], ["Nd", 0.8214, 0.276, 0.6703], ["O", 0.3907, 0.6303, 0.8672], ["O", 0.5734, 0.2553, 0.9038], ["Al", 0.9862, 0.0008, 0.7599], ["Nd", 0.4448, 0.2417, 0.7522], ["Al", 0.375, 0.5093, 0.7729], ["O", 0.7029, 0.8869, 0.9611], ["Nd", 0.774, 0.9102, 0.8157], ["O", 0.2964, 0.1153, 0.8316], ["O", 0.483, 0.4821, 0.9599], ["O", 0.2316, 0.3261, 0.857], ["O", 0.2953, 0.6709, 0.6364], ["O", 0.6343, 0.3054, 0.9615], ["O", 0.4093, 0.061, 0.7195], ["O", 0.1894, 0.5085, 0.6884], ["O", 0.0137, 0.9981, 0.9614], ["O", 0.9432, 0.122, 0.7729], ["Al", 0.1501, 0.1546, 0.9482], ["O", 0.3041, 0.1695, 0.9627], ["Al", 0.2778, 0.8153, 0.6492], ["Nd", 0.6939, 0.5897, 0.675], ["O", 0.2371, 0.5092, 0.75], ["Al", 0.2789, 0.4932, 0.8443], ["Al", 0.1132, 0.5524, 0.7622], ["O", 0.6202, 0.994, 0.7421], ["Al", 0.4397, 0.0845, 0.8256], ["O", 0.0639, 0.0443, 0.7262], ["Al", 0.8734, 0.0264, 0.6458], ["Al", 0.6478, 0.1699, 0.8849], ["Nd", 0.6548, 0.4716, 0.9287], ["Al", 0.1765, 0.6569, 0.949], ["O", 0.0067, 0.4748, 0.6389], ["O", 0.5702, 0.0, 0.6823], ["O", 0.6573, 0.2895, 0.6384], ["Nd", 0.123, 0.8733, 0.8177], ["O", 0.4944, 0.4886, 0.6391], ["Nd", 0.4603, 0.1589, 0.6703], ["O", 0.0994, 0.7451, 0.8664], ["O", 0.5345, 0.9927, 0.9657], ["O", 0.1484, 0.1237, 0.9117], ["Nd", 0.1551, 0.2922, 0.721], ["Al", 0.773, 0.423, 0.724], ["Al", 0.038, 0.5339, 0.8137], ["O", 0.2792, 0.3069, 0.7621], ["O", 0.9912, 0.9778, 0.6331], ["Al", 0.9967, 0.3227, 0.949], ["O", 0.3983, 0.7806, 0.7236], ["O", 0.9169, 0.8156, 0.8431], ["Nd", 0.7696, 0.1927, 0.7706], ["O", 0.3208, 0.6533, 0.9629], ["O", 0.9332, 0.798, 0.6801], ["O", 0.8695, 0.3356, 0.7186], ["O", 0.654, 0.3563, 0.6943], ["O", 0.3437, 0.8963, 0.8258], ["Al", 0.6858, 0.0281, 0.9474], ["Nd", 0.0586, 0.8608, 0.9168], ["Al", 0.2358, 0.6637, 0.7083], ["O", 0.648, 0.0517, 0.9123], ["O", 0.3118, 0.4722, 0.8084], ["O", 0.8183, 0.6946, 0.9569], ["Al", 0.9194, 0.6714, 0.8567]]}, "structure_after_r2scan": {"lattice_angstrom": [[9.567, 5.524, 0.0], [-9.567, 5.524, 0.0], [0.0, 0.0, 46.963]], "sites_fractional": [["Ga", 0.9977, 0.4959, 0.6001], ["Ga", 0.1626, 0.8323, 0.5935], ["Ga", 0.0011, 0.998, 0.5931], ["Ga", 0.1656, 0.3338, 0.5978], ["Ga", 0.3304, 0.6652, 0.597], ["Ga", 0.3327, 0.1688, 0.598], ["Ga", 0.5017, 0.4988, 0.6005], ["Ga", 0.6673, 0.8372, 0.5986], ["Ga", 0.4905, 0.9964, 0.5996], ["Ga", 0.6642, 0.3241, 0.6009], ["Ga", 0.8258, 0.6582, 0.595], ["Ga", 0.8369, 0.1683, 0.595], ["N", 0.1625, 0.663, 0.5835], ["N", 0.3298, 0.0023, 0.5831], ["N", 0.1667, 0.1693, 0.5836], ["N", 0.3356, 0.5004, 0.5848], ["N", 0.4981, 0.833, 0.5853], ["N", 0.5035, 0.3342, 0.5849], ["N", 0.6614, 0.6671, 0.5847], ["N", 0.8326, 0.9977, 0.5825], ["N", 0.6622, 0.1585, 0.5848], ["N", 0.8303, 0.4912, 0.5849], ["N", 0.9943, 0.8278, 0.5816], ["N", 0.0037, 0.3372, 0.583], ["Ga", 0.1654, 0.6647, 0.5421], ["Ga", 0.334, 0.0015, 0.5419], ["Ga", 0.1679, 0.1683, 0.5419], ["Ga", 0.3344, 0.5001, 0.5429], ["Ga", 0.5, 0.8339, 0.5429], ["Ga", 0.5015, 0.3342, 0.5432], ["Ga", 0.6647, 0.6666, 0.5427], ["Ga", 0.8323, 0.9994, 0.5415], ["Ga", 0.6652, 0.1657, 0.5429], ["Ga", 0.8331, 0.4972, 0.5429], ["Ga", 0.9991, 0.8322, 0.5408], ["Ga", 0.0015, 0.3349, 0.542], ["N", 0.0, 0.5, 0.5285], ["N", 0.1667, 0.8333, 0.5285], ["N", 0.0, 0.0, 0.5285], ["N", 0.1667, 0.3333, 0.5285], ["N", 0.3333, 0.6667, 0.5285], ["N", 0.3333, 0.1667, 0.5285], ["N", 0.5, 0.5, 0.5285], ["N", 0.6667, 0.8333, 0.5285], ["N", 0.5, 0.0, 0.5285], ["N", 0.6667, 0.3333, 0.5285], ["N", 0.8333, 0.6667, 0.5285], ["N", 0.8333, 0.1667, 0.5285], ["Ga", 0.0, 0.5, 0.4868], ["Ga", 0.1667, 0.8333, 0.4868], ["Ga", 0.0, 0.0, 0.4868], ["Ga", 0.1667, 0.3333, 0.4868], ["Ga", 0.3333, 0.6667, 0.4868], ["Ga", 0.3333, 0.1667, 0.4868], ["Ga", 0.5, 0.5, 0.4868], ["Ga", 0.6667, 0.8333, 0.4868], ["Ga", 0.5, 0.0, 0.4868], ["Ga", 0.6667, 0.3333, 0.4868], ["Ga", 0.8333, 0.6667, 0.4868], ["Ga", 0.8333, 0.1667, 0.4868], ["N", 0.1667, 0.6667, 0.4732], ["N", 0.3333, 1.0, 0.4732], ["N", 0.1667, 0.1667, 0.4732], ["N", 0.3333, 0.5, 0.4732], ["N", 0.5, 0.8333, 0.4732], ["N", 0.5, 0.3333, 0.4732], ["N", 0.6667, 0.6667, 0.4732], ["N", 0.8333, 1.0, 0.4732], ["N", 0.6667, 0.1667, 0.4732], ["N", 0.8333, 0.5, 0.4732], ["N", 0.0, 0.8333, 0.4732], ["N", 1.0, 0.3333, 0.4732], ["Ga", 0.1667, 0.6667, 0.4315], ["Ga", 0.3333, 1.0, 0.4315], ["Ga", 0.1667, 0.1667, 0.4315], ["Ga", 0.3333, 0.5, 0.4315], ["Ga", 0.5, 0.8333, 0.4315], ["Ga", 0.5, 0.3333, 0.4315], ["Ga", 0.6667, 0.6667, 0.4315], ["Ga", 0.8333, 1.0, 0.4315], ["Ga", 0.6667, 0.1667, 0.4315], ["Ga", 0.8333, 0.5, 0.4315], ["Ga", 0.0, 0.8333, 0.4315], ["Ga", 1.0, 0.3333, 0.4315], ["N", 0.0, 0.5, 0.4179], ["N", 0.1667, 0.8333, 0.4179], ["N", 0.0, 0.0, 0.4179], ["N", 0.1667, 0.3333, 0.4179], ["N", 0.3333, 0.6667, 0.4179], ["N", 0.3333, 0.1667, 0.4179], ["N", 0.5, 0.5, 0.4179], ["N", 0.6667, 0.8333, 0.4179], ["N", 0.5, 0.0, 0.4179], ["N", 0.6667, 0.3333, 0.4179], ["N", 0.8333, 0.6667, 0.4179], ["N", 0.8333, 0.1667, 0.4179], ["Ga", 0.0, 0.5, 0.3762], ["Ga", 0.1667, 0.8333, 0.3762], ["Ga", 0.0, 0.0, 0.3762], ["Ga", 0.1667, 0.3333, 0.3762], ["Ga", 0.3333, 0.6667, 0.3762], ["Ga", 0.3333, 0.1667, 0.3762], ["Ga", 0.5, 0.5, 0.3762], ["Ga", 0.6667, 0.8333, 0.3762], ["Ga", 0.5, 0.0, 0.3762], ["Ga", 0.6667, 0.3333, 0.3762], ["Ga", 0.8333, 0.6667, 0.3762], ["Ga", 0.8333, 0.1667, 0.3762], ["N", 0.1667, 0.6667, 0.3626], ["N", 0.3333, 1.0, 0.3626], ["N", 0.1667, 0.1667, 0.3626], ["N", 0.3333, 0.5, 0.3626], ["N", 0.5, 0.8333, 0.3626], ["N", 0.5, 0.3333, 0.3626], ["N", 0.6667, 0.6667, 0.3626], ["N", 0.8333, 1.0, 0.3626], ["N", 0.6667, 0.1667, 0.3626], ["N", 0.8333, 0.5, 0.3626], ["N", 0.0, 0.8333, 0.3626], ["N", 1.0, 0.3333, 0.3626], ["H", 0.3333, 1.0, 0.3409], ["H", 0.1667, 0.1667, 0.3409], ["H", 0.3333, 0.5, 0.3409], ["H", 0.5, 0.8333, 0.3409], ["H", 0.6667, 0.6667, 0.3409], ["H", 0.6667, 0.1667, 0.3409], ["H", 0.8333, 0.5, 0.3409], ["H", 0.0, 0.8333, 0.3409], ["H", 1.0, 0.3333, 0.3409], ["Ga", 0.0015, 0.5022, 0.0005], ["Ga", 0.1658, 0.8325, 0.998], ["Ga", 0.0027, 0.0001, 0.9998], ["Ga", 0.1695, 0.3339, 0.0018], ["Ga", 0.3376, 0.6667, 0.0012], ["Ga", 0.3343, 0.1715, 0.0022], ["Ga", 0.499, 0.4984, 0.9975], ["Ga", 0.6705, 0.8395, 0.9996], ["Ga", 0.5057, 0.9999, 0.0029], ["Ga", 0.6654, 0.3341, 0.999], ["Ga", 0.8333, 0.674, 0.9959], ["Ga", 0.8349, 0.1689, 0.0018], ["N", 0.1685, 0.6685, 0.0136], ["N", 0.3342, 0.9994, 0.0126], ["N", 0.1659, 0.1673, 0.0151], ["N", 0.3349, 0.4992, 0.014], ["N", 0.5035, 0.8322, 0.0146], ["N", 0.5018, 0.3365, 0.0144], ["N", 0.6669, 0.6696, 0.0118], ["N", 0.8374, 0.0031, 0.014], ["N", 0.6706, 0.1711, 0.0148], ["N", 0.8349, 0.5061, 0.0113], ["N", 0.0007, 0.832, 0.0127], ["N", 0.0021, 0.3361, 0.0139], ["Ga", 0.1669, 0.6674, 0.0551], ["Ga", 0.3326, 0.9993, 0.0549], ["Ga", 0.1661, 0.1664, 0.0559], ["Ga", 0.3344, 0.4998, 0.0552], ["Ga", 0.5009, 0.8327, 0.0558], ["Ga", 0.5007, 0.3346, 0.0552], ["Ga", 0.6668, 0.6667, 0.054], ["Ga", 0.834, 0.0001, 0.0553], ["Ga", 0.6675, 0.1683, 0.0558], ["Ga", 0.8331, 0.5016, 0.054], ["Ga", 0.9996, 0.8323, 0.0544], ["Ga", 0.0004, 0.3339, 0.0556], ["N", 0.0, 0.5, 0.0689], ["N", 0.1667, 0.8333, 0.0689], ["N", 0.0, 0.0, 0.0689], ["N", 0.1667, 0.3333, 0.0689], ["N", 0.3333, 0.6667, 0.0689], ["N", 0.3333, 0.1667, 0.0689], ["N", 0.5, 0.5, 0.0689], ["N", 0.6667, 0.8333, 0.0689], ["N", 0.5, 0.0, 0.0689], ["N", 0.6667, 0.3333, 0.0689], ["N", 0.8333, 0.6667, 0.0689], ["N", 0.8333, 0.1667, 0.0689], ["Ga", 0.0, 0.5, 0.1106], ["Ga", 0.1667, 0.8333, 0.1106], ["Ga", 0.0, 0.0, 0.1106], ["Ga", 0.1667, 0.3333, 0.1106], ["Ga", 0.3333, 0.6667, 0.1106], ["Ga", 0.3333, 0.1667, 0.1106], ["Ga", 0.5, 0.5, 0.1106], ["Ga", 0.6667, 0.8333, 0.1106], ["Ga", 0.5, 0.0, 0.1106], ["Ga", 0.6667, 0.3333, 0.1106], ["Ga", 0.8333, 0.6667, 0.1106], ["Ga", 0.8333, 0.1667, 0.1106], ["N", 0.1667, 0.6667, 0.1242], ["N", 0.3333, 1.0, 0.1242], ["N", 0.1667, 0.1667, 0.1242], ["N", 0.3333, 0.5, 0.1242], ["N", 0.5, 0.8333, 0.1242], ["N", 0.5, 0.3333, 0.1242], ["N", 0.6667, 0.6667, 0.1242], ["N", 0.8333, 1.0, 0.1242], ["N", 0.6667, 0.1667, 0.1242], ["N", 0.8333, 0.5, 0.1242], ["N", 0.0, 0.8333, 0.1242], ["N", 1.0, 0.3333, 0.1242], ["Ga", 0.1667, 0.6667, 0.1659], ["Ga", 0.3333, 1.0, 0.1659], ["Ga", 0.1667, 0.1667, 0.1659], ["Ga", 0.3333, 0.5, 0.1659], ["Ga", 0.5, 0.8333, 0.1659], ["Ga", 0.5, 0.3333, 0.1659], ["Ga", 0.6667, 0.6667, 0.1659], ["Ga", 0.8333, 1.0, 0.1659], ["Ga", 0.6667, 0.1667, 0.1659], ["Ga", 0.8333, 0.5, 0.1659], ["Ga", 0.0, 0.8333, 0.1659], ["Ga", 1.0, 0.3333, 0.1659], ["N", 0.0, 0.5, 0.1795], ["N", 0.1667, 0.8333, 0.1795], ["N", 0.0, 0.0, 0.1795], ["N", 0.1667, 0.3333, 0.1795], ["N", 0.3333, 0.6667, 0.1795], ["N", 0.3333, 0.1667, 0.1795], ["N", 0.5, 0.5, 0.1795], ["N", 0.6667, 0.8333, 0.1795], ["N", 0.5, 0.0, 0.1795], ["N", 0.6667, 0.3333, 0.1795], ["N", 0.8333, 0.6667, 0.1795], ["N", 0.8333, 0.1667, 0.1795], ["Ga", 0.0, 0.5, 0.2212], ["Ga", 0.1667, 0.8333, 0.2212], ["Ga", 0.0, 0.0, 0.2212], ["Ga", 0.1667, 0.3333, 0.2212], ["Ga", 0.3333, 0.6667, 0.2212], ["Ga", 0.3333, 0.1667, 0.2212], ["Ga", 0.5, 0.5, 0.2212], ["Ga", 0.6667, 0.8333, 0.2212], ["Ga", 0.5, 0.0, 0.2212], ["Ga", 0.6667, 0.3333, 0.2212], ["Ga", 0.8333, 0.6667, 0.2212], ["Ga", 0.8333, 0.1667, 0.2212], ["N", 0.1667, 0.6667, 0.2348], ["N", 0.3333, 1.0, 0.2348], ["N", 0.1667, 0.1667, 0.2348], ["N", 0.3333, 0.5, 0.2348], ["N", 0.5, 0.8333, 0.2348], ["N", 0.5, 0.3333, 0.2348], ["N", 0.6667, 0.6667, 0.2348], ["N", 0.8333, 1.0, 0.2348], ["N", 0.6667, 0.1667, 0.2348], ["N", 0.8333, 0.5, 0.2348], ["N", 0.0, 0.8333, 0.2348], ["N", 1.0, 0.3333, 0.2348], ["H", 0.3333, 1.0, 0.2566], ["H", 0.1667, 0.1667, 0.2566], ["H", 0.3333, 0.5, 0.2566], ["H", 0.5, 0.8333, 0.2566], ["H", 0.6667, 0.6667, 0.2566], ["H", 0.6667, 0.1667, 0.2566], ["H", 0.8333, 0.5, 0.2566], ["H", 0.0, 0.8333, 0.2566], ["H", 1.0, 0.3333, 0.2566], ["O", 0.3394, 0.3007, 0.6893], ["Al", 0.5014, 0.9653, 0.7161], ["Nd", 0.6279, 0.6764, 0.8678], ["O", 0.1369, 0.8203, 0.6331], ["O", 0.0562, 0.9859, 0.7921], ["O", 0.8424, 0.0451, 0.681], ["O", 0.8365, 0.6024, 0.7238], ["O", 0.8323, 0.8275, 0.7612], ["O", 0.2057, 0.6412, 0.9122], ["O", 0.2217, 0.778, 0.6844], ["O", 0.6307, 0.7479, 0.6905], ["Nd", 0.4625, 0.8884, 0.7862], ["O", 0.3108, 0.9814, 0.9021], ["Nd", 0.0581, 0.8054, 0.7171], ["O", 0.4751, 0.6989, 0.7773], ["O", 0.0306, 0.4926, 0.9603], ["O", 0.4777, 0.4445, 0.8962], ["O", 0.7043, 0.3643, 0.7584], ["O", 0.9958, 0.4319, 0.7845], ["Nd", 0.4567, 0.1142, 0.939], ["Al", 0.1722, 0.5018, 0.6525], ["O", 0.8216, 0.2671, 0.8719], ["O", 0.7029, 0.6595, 0.8216], ["O", 0.8327, 0.6666, 0.6336], ["Al", 0.7671, 0.8086, 0.9372], ["Nd", 0.3361, 0.8188, 0.8757], ["O", 0.8915, 0.1765, 0.632], ["Nd", 0.3784, 0.5445, 0.9232], ["O", 0.9369, 0.6053, 0.8245], ["Nd", 0.7548, 0.5904, 0.7807], ["O", 0.1582, 0.8002, 0.9583], ["O", 0.5484, 0.5252, 0.7584], ["O", 0.7082, 0.9018, 0.8595], ["Nd", 0.618, 0.7672, 0.7397], ["O", 0.967, 0.127, 0.8346], ["O", 0.3297, 0.1943, 0.6366], ["Al", 0.9844, 0.8167, 0.6453], ["Nd", 0.9955, 0.4805, 0.8844], ["O", 0.8433, 0.1829, 0.9611], ["O", 0.7024, 0.8882, 0.6376], ["O", 0.18, 0.6903, 0.792], ["O", 0.687, 0.0163, 0.7984], ["O", 0.4689, 0.1196, 0.7889], ["O", 0.127, 0.5111, 0.8435], ["Al", 0.6648, 0.9057, 0.6749], ["O", 0.1462, 0.3074, 0.9613], ["O", 0.8307, 0.5894, 0.8871], ["O", 0.122, 0.6444, 0.7337], ["O", 0.5359, 0.1534, 0.8559], ["Nd", 0.1718, 0.2216, 0.8119], ["O", 0.8831, 0.9117, 0.9107], ["Al", 0.3391, 0.3438, 0.6535], ["O", 0.0225, 0.324, 0.9118], ["Nd", 0.8993, 0.0994, 0.8799], ["Nd", 0.357, 0.2232, 0.8787], ["O", 0.2035, 0.369, 0.638], ["O", 0.6173, 0.6939, 0.9181], ["O", 0.4233, 0.9669, 0.6369], ["Nd", 0.8208, 0.2663, 0.6709], ["O", 0.3957, 0.6335, 0.8679], ["O", 0.5806, 0.2696, 0.9048], ["Al", 0.9892, 0.9957, 0.7589], ["Nd", 0.4625, 0.2435, 0.7508], ["Al", 0.3844, 0.5069, 0.7742], ["O", 0.7053, 0.8921, 0.9604], ["Nd", 0.811, 0.9157, 0.8162], ["O", 0.2899, 0.1132, 0.8324], ["O", 0.4855, 0.4892, 0.9592], ["O", 0.2414, 0.3288, 0.8577], ["O", 0.2953, 0.6676, 0.6367], ["O", 0.6449, 0.3231, 0.961], ["O", 0.4194, 0.0661, 0.7176], ["O", 0.196, 0.5032, 0.6889], ["O", 0.0266, 0.0053, 0.9614], ["O", 0.9763, 0.1488, 0.7587], ["Al", 0.1632, 0.1618, 0.9482], ["O", 0.3139, 0.1725, 0.9634], ["Al", 0.2788, 0.8126, 0.6495], ["Nd", 0.7046, 0.5936, 0.6766], ["O", 0.2452, 0.4978, 0.7506], ["Al", 0.2812, 0.4936, 0.8452], ["Al", 0.1385, 0.5618, 0.7637], ["O", 0.6204, 0.9964, 0.7435], ["Al", 0.4383, 0.0948, 0.8258], ["O", 0.1048, 0.0248, 0.7311], ["Al", 0.8804, 0.0275, 0.6461], ["Al", 0.6526, 0.1881, 0.884], ["Nd", 0.6581, 0.486, 0.9275], ["Al", 0.1814, 0.6587, 0.9482], ["O", 0.0083, 0.4697, 0.6396], ["O", 0.5894, 0.0121, 0.6827], ["O", 0.6626, 0.2858, 0.6391], ["Nd", 0.1342, 0.8718, 0.8195], ["O", 0.5004, 0.4865, 0.6404], ["Nd", 0.469, 0.1652, 0.6709], ["O", 0.1025, 0.7444, 0.8692], ["O", 0.5398, 0.0019, 0.9647], ["O", 0.1745, 0.1322, 0.9123], ["Nd", 0.1658, 0.283, 0.7253], ["Al", 0.7828, 0.4227, 0.7242], ["Al", 0.0532, 0.5476, 0.8139], ["O", 0.2999, 0.3038, 0.7646], ["O", 0.9942, 0.9748, 0.633], ["Al", 0.0027, 0.3251, 0.9476], ["O", 0.413, 0.7816, 0.72], ["O", 0.9546, 0.8514, 0.849], ["Nd", 0.8017, 0.2009, 0.7676], ["O", 0.3277, 0.6598, 0.9625], ["O", 0.9341, 0.795, 0.6799], ["O", 0.8725, 0.3303, 0.718], ["O", 0.6606, 0.361, 0.695], ["O", 0.3618, 0.909, 0.8294], ["Al", 0.6899, 0.0343, 0.9458], ["Nd", 0.0724, 0.8815, 0.9155], ["Al", 0.2454, 0.6603, 0.708], ["O", 0.6511, 0.063, 0.911], ["O", 0.3187, 0.4719, 0.8097], ["O", 0.8213, 0.7003, 0.9563], ["Al", 0.9238, 0.6855, 0.8572]]}, "definitions": "The barrier for holes is the channel's valence edge less the insulator's, and that for electrons is the insulator's conduction edge less the channel's. By our own rule, the glass's valence edge passes over one filled level for every 20 anions, which in oxides usually puts it 0.2 to 0.7 eV under the highest, and with nitrogen can put it further. Its conduction edge passes over up to as many empty levels that are spread over fewer than ten atoms.", "run_times": ["r²SCAN and HSE06 on the channel's crystal in our DFT code (4 atoms): 11 s on 16 vCPUs (Intel Xeon).", "melt, quench and vibrations of the glass with PET-MAD, 6 runs (105 atoms): 1,451 to 5,442 s each on 4 vCPUs (AMD EPYC, Intel Xeon).", "r²SCAN relaxation of the glass in our DFT code, 6 runs (105 atoms): 212 to 627 s each on 16 vCPUs (AMD EPYC, Intel Xeon).", "levels of the glass in our DFT code, once with HSE06 and twice with dielectric-dependent PBE0, 6 runs (105 atoms): 181 to 451 s each on 16 vCPUs (AMD EPYC).", "melt and quench of the insulator on the channel with PET-MAD, 10 runs (287 atoms): 630 to 2,578 s each on 16 vCPUs (AMD EPYC, Intel Xeon).", "r²SCAN relaxation of the stack in our DFT code, 10 runs (377 atoms): 400 to 928 s each on 16 vCPUs (AMD EPYC, Intel Xeon)."]}